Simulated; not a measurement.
{"film": "amorphous Ta₂O₅", "gas": "CH₃OH", "bond": "Ta–O", "reaction": "Ta–O + CH₃OH → Ta–OCH₃ + H–O", "method": "Plane-wave PAW DFT in VASP 6.6.1, at Γ, in fixed periodic cells with one molecule and no spin. The learned potential PET-MAD, with D3(BJ), proposed paths from each bond's roomiest sides, chose the bonds that DFT repeats, and chose the optimiser's steps. r²SCAN+rVV10 converged every minimum and saddle on its own forces at 400 eV, and relaxed down both sides of each saddle. Vibrations, and the energies that an outcome or a doubt quotes, are also at those settings. The other energies are single points at those structures, at 600 eV and with harder PAW datasets for most non-metals, in r²SCAN+rVV10, r²SCAN, rev-vdW-DF2 and PBE0-D3(BJ), of which the last three may prefer other structures. The top and the products were also tried as a triplet and with opposed spins, in r²SCAN+rVV10.", "cells": "The film is modelled by 6 periodic cells, with no surface, which were chosen from 8 for a low energy and a wide gap. First the learned potential PET-MAD-S 1.6 quenched them from the melt at a median of about 70 K/ps, with springs to keep hot anions from pairing. r²SCAN, in an earlier build of our DFT code, then aged each by keeping whichever of over 100 local disturbances lowered it, and r²SCAN+rVV10 relaxed it to zero stress. This record uses 3 of them, with their atoms relaxed again in VASP.", "atoms_in_a_cell": {"O": 75, "Ta": 30}, "check_against_measurements": "These reactions missed our check against the literature, which is thin, and covers only H₂O and H₂ at Si–O, Ge–O, Si–Si and Si–N. With zero-point energies, r²SCAN+rVV10's lowest energies of reaction were 0.5 to 1.6 eV under four measured enthalpies, in silica, a sodium silicate and amorphous silicon, with one sign right. That mean error of 1.1 eV, or 530% of their size, misses both our first mark of 35% and the looser 0.3 eV that replaced it. Looking afterwards, we found each measured value between our lowest and typical ones, so these quickly made cells' most strained bonds are probably weaker than those that such measurements see. Only two of three measured orders were right, as H₂ came out harder to free from silicon than from its nitride. Two barriers met their mark of 25% on average, which says little: H₂'s release from silicon was 36% too high, and SiO₂'s typical barrier for H₂O matched a value that a model only extrapolates from the growth of cracks.", "known_errors": "In 14 such reactions of small molecules, all four functionals put the top too low against CCSD(T), by 0.16 to 0.23 eV on average (12 to 18%). So their agreement doesn't bound the error, and a rate may be 10³ to 10⁴ times too high at 25 °C, though tunnelling would raise the true one. Their energies of reaction were 0.03 to 0.05 eV off (4 to 8%). At 26 bonds in films, none of them a sulphide or selenide, our second DFT code agreed in r²SCAN+rVV10 to about 0.01 eV (1 to 2%). So did a 2×2×2 mesh, but for In₂O₃ and silicon's Si–Si, where it was 0.05 to 0.08 eV higher (3 to 13%). The search can miss the molecule's lowest pose near a bond, which leaves a barrier too low. The rest is by the learned potential. In a cell twice as wide, tops moved by 0.05 eV on average (3%) and products by 0.08 eV (13%), mostly down. The choice of random bonds leaves a typical value unsure by about 0.2 eV (11% of a top, and 27% of an energy of reaction), and a lowest value depends on these cells' few most strained bonds. The search is less sure in a film with a metal. In three of six such cases, twice the effort found a top or products 0.3 to 0.4 eV lower (about half the lowest values' mean size). It moved medians by up to 0.4 eV (45% of their mean size) for H₂O, and by up to 1.9 eV (160%) for HBr in Al₂O₃, so a large molecule's typical values in a dense film mean little.", "definitions": "The molecule H–Y splits across one of the film's bonds M–X, to give M–Y and X–H. Here M is Ta, X is O, and Y is the molecule's O. At a metal, Y usually ends among several cations, of which M is only one and needn't be the nearest, so a film's different bonds can give much the same products. Energies over the free gas include the strain of making room in a cell of fixed volume, which a surface would spare, and which can outweigh the bonds' own energies in a dense film or for a large molecule. The molecule reacts alone, inside the film. A second molecule, a surface, a charge or a radical can lower the barrier greatly. Other reactions, as where H goes to an atom that isn't bonded to M, weren't searched, and may be easier or end lower. These products too may lie lower once they have moved further apart. The top is the path's highest saddle, and the barrier counts from the lowest minimum found before it, which is usually the intact molecule near the bond or bound to M. Its way through the film to that minimum isn't included, and may be the slower step. The potential also proposed other forms of the molecule and of the products near the path's two ends, and the ways between those and the path weren't followed. The energy of reaction is that of the products' lowest form found. Where the film relaxed lower once the gas was taken away, energies count from that. Rates are for one bond, by harmonic transition-state theory, with no tunnelling or back reaction. Only the molecule, M, X and X's own H vibrate, none more softly than 60 cm⁻¹. A prefactor goes with the barrier as given, and so holds the zero-point term. The rate at 1 bar is the rate once there times the chance that a molecule is there, in equilibrium with an ideal gas, and free energies have each gas at 1 bar. The film needn't last at these temperatures.", "search": "The cells have 522 such bonds. The potential searched 24 at random, and 24 more whose tops or products were their cell's lowest in a quicker look at the rest. At the random ones it found a saddle at 21, the molecule splitting at another bond first at 1, products that didn't last at 1 and no path at 1. Those counts aren't DFT's.", "summary_eV": {"the lowest top over the free gas": {"r²SCAN+rVV10": 0.03, "r²SCAN": 0.54, "rev-vdW-DF2": 0.39, "PBE0-D3(BJ)": 0.16, "note": "M and X stay bonded."}, "the barrier at the bond with the lowest top": {"r²SCAN+rVV10": 0.38, "r²SCAN": 0.38, "rev-vdW-DF2": 0.39, "PBE0-D3(BJ)": 0.36, "note": "M and X stay bonded."}, "the lowest energy of reaction": {"r²SCAN+rVV10": -0.78, "r²SCAN": -0.26, "rev-vdW-DF2": -0.39, "PBE0-D3(BJ)": -0.65, "note": "M and X stay bonded."}, "a typical top over the free gas": {"r²SCAN+rVV10": 1.92, "r²SCAN": 2.5, "rev-vdW-DF2": 2.1, "PBE0-D3(BJ)": 2.15, "note": "It's over 3 bonds. M and X stay bonded at 3 of them. A doubt at one of them: With the gas taken from the path's start, the film relaxes to a form 1.09 eV over its first, so energies over the bare film may be too high by as much, and the barrier off by as much. A doubt at one of them: With the gas taken from the path's start, the film relaxes to a form 0.41 eV over its first, so energies over the bare film may be too high by as much, and the barrier off by as much. The path's own end is only 0.19 eV under its top, so the way on to the products' lowest form may pass higher. "}, "a typical barrier": {"note": "None is given at a metal, where it would mostly measure dragging a bound molecule from another cation to a crowded bond."}, "a typical energy of reaction": {"r²SCAN+rVV10": 1.09, "r²SCAN": 1.67, "rev-vdW-DF2": 1.33, "PBE0-D3(BJ)": 1.27, "note": "It's over 3 bonds. M and X stay bonded at 3 of them. A doubt at one of them: With the gas taken from the path's start, the film relaxes to a form 1.09 eV over its first, so energies over the bare film may be too high by as much, and the barrier off by as much. A doubt at one of them: With the gas taken from the path's start, the film relaxes to a form 0.41 eV over its first, so energies over the bare film may be too high by as much, and the barrier off by as much."}}, "methods_agree_on": {"the sign of the lowest energy of reaction": true, "the sign of a typical energy of reaction": true, "the order of the bonds' tops": true, "the order of their energies of reaction": true}, "bonds": [{"cell": 1, "atoms_M_and_X": [103, 40], "chosen_for": "being typical", "outcome": "The path has one saddle. The barrier counts from another minimum of the molecule's, which lies 1.59 eV under the path's start. The molecule rests on another atom than M, and the barrier includes its move from there, where it may split more easily. The products' lowest form is 0.18 eV under the path's own end. M and X stay bonded in the products.", "over_the_free_gas_and_the_bare_film_eV": {"before the top": {"r²SCAN+rVV10": 0.32, "r²SCAN": 0.84, "rev-vdW-DF2": 0.67, "PBE0-D3(BJ)": 0.37}, "top": {"r²SCAN+rVV10": 1.98, "r²SCAN": 2.53, "rev-vdW-DF2": 2.13, "PBE0-D3(BJ)": 2.26}, "products": {"r²SCAN+rVV10": 0.99, "r²SCAN": 1.55, "rev-vdW-DF2": 1.24, "PBE0-D3(BJ)": 1.2}}, "barrier_eV": {"r²SCAN+rVV10": 1.65, "r²SCAN": 1.69, "rev-vdW-DF2": 1.47, "PBE0-D3(BJ)": 1.89}, "r²SCAN+rVV10": {"zero-point_energies_to_add_eV": {"before the top": 0.16, "top": 0.06, "products": 0.13}, "top's_imaginary_wavenumber_with_the_rest_of_the_film_held_per_cm": 257, "bare_film": {"M's_neighbours_Å": "O 1.88, O 1.95, O 1.99, O 2.02, O 2.03, O 2.04", "X's_neighbours_Å": "Ta 2.03, Ta 2.06, Ta 2.23", "angles_at_X_from_M_degrees": [130, 135], "distances_Å": {"M–X": 2.03}, "Bader_charges": {"M": 3.02, "X": -1.29}, "gap_at_Γ_eV": {"r²SCAN+rVV10": 3.7, "PBE0-D3(BJ)": 5.52}}, "before the top": {"distances_Å": {"M–X": 2.05, "M–Y": 4.15, "Y–H": 0.99, "X–H": 3.65}, "Bader_charges": {"M": 3.02, "X": -1.29, "Y": -1.24, "H": 0.68}, "Y's_neighbours_Å": "H 0.99, C 1.42, Ta 2.20", "other_bonds_changed": {"made": {"Ta–O(Y)": 1}}, "gap_at_Γ_eV": {"r²SCAN+rVV10": 3.56, "PBE0-D3(BJ)": 5.38}}, "top": {"distances_Å": {"M–X": 2.03, "M–Y": 2.39, "Y–H": 1.06, "X–H": 1.41}, "Bader_charges": {"M": 3.02, "X": -1.27, "Y": -1.22, "H": 0.64}, "other_bonds_changed": {"made": {"O–Ta": 1, "Ta–O(Y)": 1}, "parted": {"O(X)–Ta": 1}}, "gap_at_Γ_eV": {"r²SCAN+rVV10": 3.67, "PBE0-D3(BJ)": 5.48}}, "products": {"distances_Å": {"M–X": 2.41, "M–Y": 2.09, "Y–H": 2.67, "X–H": 0.99}, "Bader_charges": {"M": 3.03, "X": -1.32, "Y": -1.19, "H": 0.63}, "Y's_neighbours_Å": "C 1.42, Ta 2.05, Ta 2.09", "other_bonds_changed": {"made": {"Ta–O(Y)": 1}}, "gap_at_Γ_eV": {"r²SCAN+rVV10": 3.65, "PBE0-D3(BJ)": 5.49}}, "atoms_about_M_at_the_top_Å": "Ta(M) 0.00 0.00 0.00; O 1.86 0.26 -0.33; O -0.16 0.39 -1.94; O -1.99 0.06 -0.17; O 0.40 -1.93 -0.49; O(X) 0.64 -0.19 1.92; O -0.18 1.99 0.52; H(H) -0.57 -0.92 2.02; O(Y) -1.16 -1.55 1.39; Ta 0.10 -3.24 1.16; O 2.42 2.01 1.59; C -2.52 -1.79 1.81; H -2.90 -0.87 2.24; Ta 2.15 0.60 3.15; H -3.07 -2.17 0.95; O -1.55 -3.61 -0.11; O 0.90 2.01 3.48; O -0.13 -2.73 3.16; O -1.53 -0.24 3.94; H -2.50 -2.55 2.58; Ta -0.22 -1.44 4.46; O 1.56 -0.80 4.38", "rates": {"25 °C": {"log10_prefactor_per_s": 14.6, "log10_rate_once_there_per_s": -13.4, "log10_rate_at_1_bar_per_s": -31.5, "its_range_over_the_methods": [-40.9, -31.5], "free_energy_of_reaction_eV": 1.71}, "400 °C": {"log10_prefactor_per_s": 13.7, "log10_rate_once_there_per_s": 1.4, "log10_rate_at_1_bar_per_s": -12.5, "its_range_over_the_methods": [-16.7, -12.5], "free_energy_of_reaction_eV": 2.49}, "900 °C": {"log10_prefactor_per_s": 13.5, "log10_rate_once_there_per_s": 6.4, "log10_rate_at_1_bar_per_s": -5.9, "its_range_over_the_methods": [-8.3, -5.9], "free_energy_of_reaction_eV": 3.49}}}}, {"cell": 2, "atoms_M_and_X": [83, 30], "chosen_for": "being typical", "outcome": "The path has one saddle. The products' lowest form is 0.11 eV under the path's own end. M and X stay bonded in the products.", "over_the_free_gas_and_the_bare_film_eV": {"before the top": {"r²SCAN+rVV10": 1.3, "r²SCAN": 1.89, "rev-vdW-DF2": 1.53, "PBE0-D3(BJ)": 1.48}, "top": {"r²SCAN+rVV10": 2.04, "r²SCAN": 2.63, "rev-vdW-DF2": 2.22, "PBE0-D3(BJ)": 2.24}, "products": {"r²SCAN+rVV10": 1.47, "r²SCAN": 2.06, "rev-vdW-DF2": 1.7, "PBE0-D3(BJ)": 1.66}}, "barrier_eV": {"r²SCAN+rVV10": 0.74, "r²SCAN": 0.74, "rev-vdW-DF2": 0.69, "PBE0-D3(BJ)": 0.76}, "r²SCAN+rVV10": {"zero-point_energies_to_add_eV": {"before the top": 0.16, "top": 0.01, "products": 0.11}, "top's_imaginary_wavenumber_with_the_rest_of_the_film_held_per_cm": 999, "bare_film": {"M's_neighbours_Å": "O 1.84, O 1.89, O 1.94, O 1.99, O 2.11, O 2.32", "X's_neighbours_Å": "Ta 1.95, Ta 2.11, Ta 2.11", "angles_at_X_from_M_degrees": [104, 127], "distances_Å": {"M–X": 2.11}, "Bader_charges": {"M": 2.95, "X": -1.26}, "gap_at_Γ_eV": {"r²SCAN+rVV10": 3.69, "PBE0-D3(BJ)": 5.52}}, "before the top": {"distances_Å": {"M–X": 2.06, "M–Y": 2.39, "Y–H": 1.0, "X–H": 2.41}, "Bader_charges": {"M": 2.9, "X": -1.27, "Y": -1.25, "H": 0.68}, "Y's_neighbours_Å": "H 1.00, C 1.45, Ta 2.36, Ta 2.39", "other_bonds_changed": {"made": {"O–Ta": 3, "Ta–O(Y)": 1}, "parted": {"O–Ta": 1, "O–Ta(M)": 1}}, "gap_at_Γ_eV": {"r²SCAN+rVV10": 3.58, "PBE0-D3(BJ)": 5.43}}, "top": {"distances_Å": {"M–X": 2.17, "M–Y": 2.26, "Y–H": 1.21, "X–H": 1.26}, "Bader_charges": {"M": 2.89, "X": -1.3, "Y": -1.23, "H": 0.63}, "other_bonds_changed": {"made": {"O–Ta": 4, "Ta–O(Y)": 1}, "parted": {"O–Ta": 1, "O–Ta(M)": 1}}, "gap_at_Γ_eV": {"r²SCAN+rVV10": 3.55, "PBE0-D3(BJ)": 5.4}}, "products": {"distances_Å": {"M–X": 2.19, "M–Y": 2.1, "Y–H": 3.67, "X–H": 1.03}, "Bader_charges": {"M": 2.93, "X": -1.32, "Y": -1.21, "H": 0.65}, "Y's_neighbours_Å": "C 1.43, Ta 2.10, Ta 2.18", "other_bonds_changed": {"made": {"O–Ta": 4, "Ta–O(Y)": 1}, "parted": {"O–Ta": 1, "O–Ta(M)": 1}}, "gap_at_Γ_eV": {"r²SCAN+rVV10": 3.61, "PBE0-D3(BJ)": 5.45}}, "atoms_about_M_at_the_top_Å": "Ta(M) 0.00 0.00 0.00; O 1.53 -0.79 -0.55; O 0.30 1.73 -0.61; O -0.10 0.12 1.94; O(X) -1.18 -0.47 -1.75; O -0.99 -1.91 0.43; H(H) -1.95 0.26 -1.07; O(Y) -2.19 0.57 0.07; H -1.23 2.20 0.85; C -2.25 1.92 0.60; Ta -1.90 -2.62 -1.22; O -1.32 1.96 -2.58; O -2.90 -0.89 2.05; H -2.68 2.57 -0.15; H -2.83 1.93 1.51; Ta -1.26 0.37 -3.72; O -0.76 -3.37 -2.40; Ta -4.16 -0.31 0.72; O -4.27 -0.11 -1.15; O -3.16 -2.09 -2.63; O -1.47 -1.53 -4.40; O -4.84 1.45 0.86", "rates": {"25 °C": {"log10_prefactor_per_s": 15.2, "log10_rate_once_there_per_s": 2.7, "log10_rate_at_1_bar_per_s": -31.7, "its_range_over_the_methods": [-41.8, -31.7], "free_energy_of_reaction_eV": 2.16}, "400 °C": {"log10_prefactor_per_s": 14.1, "log10_rate_once_there_per_s": 8.6, "log10_rate_at_1_bar_per_s": -12.5, "its_range_over_the_methods": [-17.0, -12.5], "free_energy_of_reaction_eV": 2.93}, "900 °C": {"log10_prefactor_per_s": 13.8, "log10_rate_once_there_per_s": 10.6, "log10_rate_at_1_bar_per_s": -5.8, "its_range_over_the_methods": [-8.4, -5.8], "free_energy_of_reaction_eV": 3.92}}}, "doubts": ["Some of these results are doubtful; see the notes after them."], "notes_on_the_results": {"doubts": ["With the gas taken from the path's start, the film relaxes to a form 1.09 eV over its first, so energies over the bare film may be too high by as much, and the barrier off by as much."]}}, {"cell": 2, "atoms_M_and_X": [103, 10], "chosen_for": "being typical", "outcome": "The path has one saddle. The barrier counts from another minimum of the molecule's, which lies 0.81 eV under the path's start. The molecule rests on another atom than M, and the barrier includes its move from there, where it may split more easily. With the rest of the film held, the reacting atoms have no unstable vibration at the top, so their softest stands in for it, and any rate is rougher. The products' lowest form is 0.77 eV under the path's own end. M and X stay bonded in the products.", "over_the_free_gas_and_the_bare_film_eV": {"before the top": {"r²SCAN+rVV10": 0.38, "r²SCAN": 0.98, "rev-vdW-DF2": 0.58, "PBE0-D3(BJ)": 0.67}, "top": {"r²SCAN+rVV10": 1.74, "r²SCAN": 2.34, "rev-vdW-DF2": 1.94, "PBE0-D3(BJ)": 1.95}, "products": {"r²SCAN+rVV10": 0.8, "r²SCAN": 1.4, "rev-vdW-DF2": 1.05, "PBE0-D3(BJ)": 0.96}}, "barrier_eV": {"r²SCAN+rVV10": 1.37, "r²SCAN": 1.36, "rev-vdW-DF2": 1.37, "PBE0-D3(BJ)": 1.28}, "r²SCAN+rVV10": {"zero-point_energies_to_add_eV": {"before the top": 0.1, "top": 0.09, "products": 0.12}, "bare_film": {"M's_neighbours_Å": "O 1.84, O 1.87, O 1.96, O 1.99, O 2.08, O 2.43", "X's_neighbours_Å": "Ta 1.84, Ta 1.98", "angles_at_X_from_M_degrees": [145], "distances_Å": {"M–X": 1.84}, "Bader_charges": {"M": 2.94, "X": -1.14}, "gap_at_Γ_eV": {"r²SCAN+rVV10": 3.69, "PBE0-D3(BJ)": 5.52}}, "before the top": {"distances_Å": {"M–X": 1.85, "M–Y": 4.14, "Y–H": 1.04, "X–H": 4.8}, "Bader_charges": {"M": 2.95, "X": -1.14, "Y": -1.22, "H": 0.68}, "Y's_neighbours_Å": "H 1.04, C 1.43, Ta 2.14", "other_bonds_changed": {"made": {"O–Ta": 4, "Ta–O(Y)": 1}, "parted": {"O–Ta": 3}}, "gap_at_Γ_eV": {"r²SCAN+rVV10": 3.54, "PBE0-D3(BJ)": 5.37}}, "top": {"distances_Å": {"M–X": 2.06, "M–Y": 2.5, "Y–H": 1.49, "X–H": 1.02}, "Bader_charges": {"M": 2.95, "X": -1.27, "Y": -1.18, "H": 0.63}, "other_bonds_changed": {"made": {"O–Ta": 5, "Ta–O(Y)": 1}, "parted": {"O–Ta": 1}}, "gap_at_Γ_eV": {"r²SCAN+rVV10": 3.5, "PBE0-D3(BJ)": 5.32}}, "products": {"distances_Å": {"M–X": 2.04, "M–Y": 2.06, "Y–H": 3.07, "X–H": 0.98}, "Bader_charges": {"M": 2.97, "X": -1.28, "Y": -1.17, "H": 0.66}, "Y's_neighbours_Å": "C 1.46, Ta 2.06, Ta 2.10", "other_bonds_changed": {"made": {"O–Ta(M)": 1, "O–Ta": 5, "Ta–O(Y)": 1}, "parted": {"O–Ta(M)": 2, "O–Ta": 1}}, "gap_at_Γ_eV": {"r²SCAN+rVV10": 3.52, "PBE0-D3(BJ)": 5.34}}, "atoms_about_M_at_the_top_Å": "Ta(M) 0.00 0.00 0.00; O 0.54 1.34 1.16; O -1.67 0.66 -0.59; O 1.65 -1.05 -0.14; O(X) -0.96 -1.72 0.59; O 1.03 1.49 -1.16; H(H) -1.54 -1.11 1.17; O(Y) -1.50 0.14 1.99; O -0.09 -0.44 -2.48; H -1.61 2.05 1.23; C -2.23 1.38 1.81; H -3.17 1.20 1.30; O -2.97 -1.98 -1.03; Ta -2.37 -3.29 0.42; H -2.44 1.84 2.78; O -0.09 0.32 4.19; Ta -1.74 -0.73 3.87; O -0.51 -2.26 3.67; O -3.83 -1.86 1.27; O -0.71 -4.48 0.61; O -3.46 -0.09 3.39", "rates": {"25 °C": {"log10_prefactor_per_s": 12.5, "log10_rate_once_there_per_s": -10.5, "log10_rate_at_1_bar_per_s": -28.4, "its_range_over_the_methods": [-38.5, -28.4], "free_energy_of_reaction_eV": 1.49}, "400 °C": {"log10_prefactor_per_s": 12.5, "log10_rate_once_there_per_s": 2.3, "log10_rate_at_1_bar_per_s": -11.4, "its_range_over_the_methods": [-15.9, -11.4], "free_energy_of_reaction_eV": 2.25}, "900 °C": {"log10_prefactor_per_s": 12.5, "log10_rate_once_there_per_s": 6.6, "log10_rate_at_1_bar_per_s": -5.4, "its_range_over_the_methods": [-8.0, -5.4], "free_energy_of_reaction_eV": 3.21}}}, "doubts": ["Some of these results are doubtful; see the notes after them."], "notes_on_the_results": {"doubts": ["With the gas taken from the path's start, the film relaxes to a form 0.41 eV over its first, so energies over the bare film may be too high by as much, and the barrier off by as much.", "The path's own end is only 0.19 eV under its top, so the way on to the products' lowest form may pass higher."]}}, {"cell": 3, "atoms_M_and_X": [100, 53], "chosen_for": "a low top and low products", "outcome": "The path has one saddle. M and X stay bonded in the products.", "over_the_free_gas_and_the_bare_film_eV": {"before the top": {"r²SCAN+rVV10": -0.36, "r²SCAN": 0.16, "rev-vdW-DF2": 0.01, "PBE0-D3(BJ)": -0.21}, "top": {"r²SCAN+rVV10": 0.08, "r²SCAN": 0.6, "rev-vdW-DF2": 0.37, "PBE0-D3(BJ)": 0.27}, "products": {"r²SCAN+rVV10": -0.78, "r²SCAN": -0.26, "rev-vdW-DF2": -0.39, "PBE0-D3(BJ)": -0.65}}, "barrier_eV": {"r²SCAN+rVV10": 0.43, "r²SCAN": 0.44, "rev-vdW-DF2": 0.36, "PBE0-D3(BJ)": 0.48}, "r²SCAN+rVV10": {"zero-point_energies_to_add_eV": {"before the top": 0.14, "top": 0.0, "products": 0.11}, "top's_imaginary_wavenumber_with_the_rest_of_the_film_held_per_cm": 339, "bare_film": {"M's_neighbours_Å": "O 1.90, O 1.90, O 1.97, O 1.98, O 2.00, O 2.37", "X's_neighbours_Å": "Ta 1.94, Ta 1.97", "angles_at_X_from_M_degrees": [171], "distances_Å": {"M–X": 1.97}, "Bader_charges": {"M": 2.96, "X": -1.18}, "gap_at_Γ_eV": {"r²SCAN+rVV10": 3.66, "PBE0-D3(BJ)": 5.48}}, "before the top": {"distances_Å": {"M–X": 2.0, "M–Y": 2.4, "Y–H": 1.0, "X–H": 2.26}, "Bader_charges": {"M": 2.96, "X": -1.17, "Y": -1.22, "H": 0.65}, "Y's_neighbours_Å": "H 1.00, C 1.47, Ta 2.40, Ta 2.45", "other_bonds_changed": {"made": {"Ta–O(Y)": 1}, "parted": {"O–Ta": 1, "O–Ta(M)": 1}}, "gap_at_Γ_eV": {"r²SCAN+rVV10": 3.68, "PBE0-D3(BJ)": 5.49}}, "top": {"distances_Å": {"M–X": 2.14, "M–Y": 2.9, "Y–H": 1.25, "X–H": 1.17}, "Bader_charges": {"M": 2.93, "X": -1.26, "Y": -1.22, "H": 0.62}, "other_bonds_changed": {"made": {"Ta–O(Y)": 1}}, "gap_at_Γ_eV": {"r²SCAN+rVV10": 3.51, "PBE0-D3(BJ)": 5.35}}, "products": {"distances_Å": {"M–X": 2.17, "M–Y": 2.16, "Y–H": 3.53, "X–H": 0.97}, "Bader_charges": {"M": 2.97, "X": -1.27, "Y": -1.21, "H": 0.64}, "Y's_neighbours_Å": "C 1.44, Ta 2.16, Ta 2.18", "other_bonds_changed": {"made": {"Ta–O(Y)": 1}, "parted": {"O–Ta": 1, "O–Ta(M)": 1}}, "gap_at_Γ_eV": {"r²SCAN+rVV10": 3.47, "PBE0-D3(BJ)": 5.31}}, "atoms_about_M_at_the_top_Å": "Ta(M) 0.00 0.00 0.00; O 0.06 -1.64 0.88; O -1.77 0.57 0.39; O -0.58 -0.88 -1.60; O 1.60 0.22 -1.15; O(X) 1.29 0.87 1.48; H(H) 0.67 1.85 1.27; O -0.04 2.18 -1.24; O(Y) -0.26 2.66 1.12; H -0.23 2.04 3.06; C -0.64 2.86 2.47; Ta -0.97 3.77 -0.53; Ta 2.81 1.37 2.77; H -1.72 2.86 2.58; O 2.49 3.09 1.87; O 2.65 -0.32 3.66; H -0.21 3.81 2.81; O 0.59 4.84 -0.11; O -2.24 4.40 0.77", "rates": {"25 °C": {"log10_prefactor_per_s": 15.2, "log10_rate_once_there_per_s": 7.9, "log10_rate_at_1_bar_per_s": 1.9, "its_range_over_the_methods": [-6.9, 1.9], "free_energy_of_reaction_eV": -0.11}, "400 °C": {"log10_prefactor_per_s": 14.1, "log10_rate_once_there_per_s": 10.9, "log10_rate_at_1_bar_per_s": 2.6, "its_range_over_the_methods": [-1.4, 2.6], "free_energy_of_reaction_eV": 0.64}, "900 °C": {"log10_prefactor_per_s": 13.8, "log10_rate_once_there_per_s": 12.0, "log10_rate_at_1_bar_per_s": 3.0, "its_range_over_the_methods": [0.7, 3.0], "free_energy_of_reaction_eV": 1.58}}}}, {"cell": 3, "atoms_M_and_X": [100, 65], "chosen_for": "a low top", "outcome": "The path has one saddle. The barrier counts from another minimum of the molecule's, which lies 0.11 eV under the path's start. The products' lowest form is 0.23 eV under the path's own end. M and X stay bonded in the products.", "over_the_free_gas_and_the_bare_film_eV": {"before the top": {"r²SCAN+rVV10": -0.36, "r²SCAN": 0.16, "rev-vdW-DF2": 0.01, "PBE0-D3(BJ)": -0.21}, "top": {"r²SCAN+rVV10": 0.03, "r²SCAN": 0.54, "rev-vdW-DF2": 0.39, "PBE0-D3(BJ)": 0.16}, "products": {"r²SCAN+rVV10": -0.65, "r²SCAN": -0.12, "rev-vdW-DF2": -0.38, "PBE0-D3(BJ)": -0.42}}, "barrier_eV": {"r²SCAN+rVV10": 0.38, "r²SCAN": 0.38, "rev-vdW-DF2": 0.39, "PBE0-D3(BJ)": 0.36}, "r²SCAN+rVV10": {"zero-point_energies_to_add_eV": {"before the top": 0.14, "top": 0.01, "products": 0.1}, "top's_imaginary_wavenumber_with_the_rest_of_the_film_held_per_cm": 230, "bare_film": {"M's_neighbours_Å": "O 1.90, O 1.90, O 1.97, O 1.98, O 2.00, O 2.37", "X's_neighbours_Å": "Ta 1.90, Ta 1.93", "angles_at_X_from_M_degrees": [130], "distances_Å": {"M–X": 1.9}, "Bader_charges": {"M": 2.96, "X": -1.18}, "gap_at_Γ_eV": {"r²SCAN+rVV10": 3.66, "PBE0-D3(BJ)": 5.48}}, "before the top": {"distances_Å": {"M–X": 1.9, "M–Y": 2.41, "Y–H": 1.0, "X–H": 3.3}, "Bader_charges": {"M": 2.96, "X": -1.15, "Y": -1.22, "H": 0.65}, "Y's_neighbours_Å": "H 1.00, C 1.47, Ta 2.41, Ta 2.44", "other_bonds_changed": {"made": {"Ta–O(Y)": 1}, "parted": {"O–Ta": 1, "O–Ta(M)": 1}}, "gap_at_Γ_eV": {"r²SCAN+rVV10": 3.68, "PBE0-D3(BJ)": 5.49}}, "top": {"distances_Å": {"M–X": 2.02, "M–Y": 2.42, "Y–H": 1.33, "X–H": 1.09}, "Bader_charges": {"M": 2.96, "X": -1.25, "Y": -1.22, "H": 0.64}, "other_bonds_changed": {"made": {"Ta–O(Y)": 1}, "parted": {"O–Ta(M)": 1}}, "gap_at_Γ_eV": {"r²SCAN+rVV10": 3.69, "PBE0-D3(BJ)": 5.5}}, "products": {"distances_Å": {"M–X": 2.12, "M–Y": 2.12, "Y–H": 3.34, "X–H": 0.98}, "Bader_charges": {"M": 2.98, "X": -1.26, "Y": -1.21, "H": 0.67}, "Y's_neighbours_Å": "C 1.43, Ta 2.12, Ta 2.21", "other_bonds_changed": {"made": {"Ta–O(Y)": 1}}, "gap_at_Γ_eV": {"r²SCAN+rVV10": 3.5, "PBE0-D3(BJ)": 5.32}}, "atoms_about_M_at_the_top_Å": "Ta(M) 0.00 0.00 0.00; O -0.07 -1.75 0.67; O 1.41 0.65 -1.12; O 1.23 0.47 1.44; O -0.50 -0.85 -1.71; O(X) -1.98 0.44 0.02; H(H) -1.70 1.48 0.19; O(Y) -0.67 2.28 0.47; H -0.29 1.82 2.46; O -1.75 -0.39 2.59; C -0.78 2.60 1.88; O -0.17 2.67 -2.04; Ta -3.31 -0.21 1.36; O -2.71 -2.22 0.79; H -1.83 2.67 2.16; H -0.29 3.56 2.06; Ta -1.17 3.90 -0.96; O -2.80 2.87 -1.79; O -4.69 -0.50 0.12; O -4.12 1.38 1.90; O 0.37 4.77 -0.25; O -2.45 4.32 0.42", "rates": {"25 °C": {"log10_prefactor_per_s": 14.8, "log10_rate_once_there_per_s": 8.3, "log10_rate_at_1_bar_per_s": 2.3, "its_range_over_the_methods": [-6.4, 2.3], "free_energy_of_reaction_eV": 0.02}, "400 °C": {"log10_prefactor_per_s": 13.8, "log10_rate_once_there_per_s": 10.9, "log10_rate_at_1_bar_per_s": 2.6, "its_range_over_the_methods": [-1.2, 2.6], "free_energy_of_reaction_eV": 0.77}, "900 °C": {"log10_prefactor_per_s": 13.6, "log10_rate_once_there_per_s": 11.9, "log10_rate_at_1_bar_per_s": 2.9, "its_range_over_the_methods": [0.7, 2.9], "free_energy_of_reaction_eV": 1.71}}}}], "run_times": ["r²SCAN+rVV10 relaxation of the film alone, in VASP, 3 runs (105 atoms): 464 to 549 s each on 16 vCPUs (AMD EPYC).", "a search for the reaction's paths with the learned potential PET-MAD and D3(BJ), 3 runs (111 atoms): 3,403 to 3,758 s each on 8 vCPUs (Intel Xeon).", "r²SCAN+rVV10 search for the saddle and its two sides, in VASP, with the learned potential PET-MAD choosing the steps, 5 runs (111 atoms): 2,788 to 4,849 s each on 16 vCPUs (AMD EPYC, Intel Xeon).", "r²SCAN+rVV10 relaxation of the products, in VASP, with the learned potential PET-MAD choosing the steps, 5 runs (111 atoms): 421 to 1,378 s each on 16 vCPUs (AMD EPYC, Intel Xeon).", "single points in r²SCAN+rVV10, then rev-vdW-DF2, then r²SCAN, then PBE0-D3(BJ), in VASP, 19 runs (6 to 111 atoms): 226 to 6,033 s each on 16 vCPUs (AMD EPYC, Intel Xeon).", "r²SCAN+rVV10 vibrations of the reacting atoms, by finite differences, in VASP, 20 runs (105 to 111 atoms): 968 to 4,497 s each on 16 vCPUs (AMD EPYC, Intel Xeon).", "r²SCAN+rVV10 single points with no spin, opposed spins and as a triplet, in VASP, 10 runs (111 atoms): 1,253 to 3,993 s each on 16 vCPUs (AMD EPYC, Intel Xeon).", "r²SCAN+rVV10 relaxation of the film once the gas is taken out, in VASP, with the learned potential PET-MAD choosing the steps, 5 runs (105 atoms): 664 to 1,581 s each on 16 vCPUs (AMD EPYC, Intel Xeon).", "r²SCAN+rVV10 relaxation and vibrations of the free gas, in VASP (6 atoms): 964 s on 16 vCPUs (AMD EPYC)."]}